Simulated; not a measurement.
{"formula": "Sc6RuRh", "space_group": "I4/mmm", "property": "relaxed structure and formation energy", "method": {"name": "r²SCAN", "program": "dft", "known_error": "On alloys and other crystals with few anions or none in our tests, it missed measured formation enthalpies by 0.05 eV per atom and volumes by 1.5% on average. Its competing phases and elements may have used any of our builds. Put on one zero, their energies agreed within 0.13 meV per atom in nine of ten, but about one magnetic run in fifty ended in another state."}, "notes": ["A learned potential took the relaxation's first steps, and DFT finished it. No distortion of lower symmetry was looked for, except any that an order of spins or orbitals brings, so the crystal may be unstable against one.", "The hull is built from a list of measured and predicted phases of these elements, in the same method. Most of those were relaxed by a learned potential and then loosely by DFT, which in a few left the potential's cell as it was.", "In our tests the cohesive energies of 22 transition metals missed by 0.4 eV per atom on average, and a compound carries its elements' errors in proportion.", "The states at the Fermi level are averaged over about 0.1 eV.", "A label such as Sc1 counts that element's sites, in the structure's order.", "The formation energy is relative to hcp Sc (ferromagnetic in r²SCAN, unlike the real metal; the moments lower that metal by about 40 meV per Sc atom), hcp Ru and fcc Rh.", "Our list of phases has no other structure of this formula, so none was compared.", "r²SCAN can give a metal moments that are too large, or that the real one lacks, and can choose the wrong order."], "values": {"formation_energy_eV_per_atom": -0.419, "energy_above_hull_meV_per_atom": 55, "cohesive_energy_eV_per_atom": 4.91, "band_gap_eV": 0.0, "states_at_fermi_level_per_eV_per_atom": 0.57, "unenhanced_sommerfeld_coefficient_mJ_per_K2_per_mol_of_atoms": 1.34, "density_g_per_cm3": 4.7, "volume_Å3_per_atom": 20.91, "magnetic_order": "ferromagnetic", "kind_of_order_is_decided_in_this_method": true, "net_moment_μB_per_formula_unit": 3.2, "dimensions_of_bonding": 3, "is_polar": false, "nearest_neighbours_Å": {"Sc–Rh": 2.77, "Sc–Ru": 2.77, "Sc–Sc": 3.09}, "neighbours": {"Sc1": "12 Sc (4 at 3.25, 4 at 3.31 and 4 at 3.36 Å) [cuboctahedron]", "Sc2": "2 Ru at 2.77 Å, 2 Rh at 2.77 Å and 9 Sc at 3.09 to 3.36 Å", "Ru": "8 Sc at 2.77 Å [cube]", "Rh": "8 Sc at 2.77 Å [cube]"}, "shortest_distances_of_other_pairs_Å": {"Ru–Rh": 3.25}, "lowest_mixture_of_other_formulas": [{"formula": "Sc11Rh4", "space_group": "Fm-3m", "share_of_atoms": 0.469, "formation_energy_eV_per_atom": -0.601, "structure_is_by_analogy": true}, {"formula": "Sc11Ru4", "space_group": "Fm-3m", "share_of_atoms": 0.469, "formation_energy_eV_per_atom": -0.411, "structure_is_from": "the Materials Project"}, {"formula": "Sc", "share_of_atoms": 0.062}], "energy_above_that_mixture_meV_per_atom": 55}, "structure": {"cell": {"a": 4.596, "c": 15.839}, "sites": [["Sc", "4e", 0, 0, 0.2476], ["Sc", "8g", 0, 0.5, 0.0976], ["Ru", "2a", 0, 0, 0], ["Rh", "2b", 0, 0, 0.5]], "relaxed_in": "r²SCAN", "before_relaxation": {"source": "a calculated one from the Alexandria database", "space_group": "I4/mmm", "cell": {"a": 4.586, "c": 15.896}, "sites": [["Sc", "4e", 0, 0, 0.248], ["Sc", "8g", 0, 0.5, 0.0984], ["Ru", "2a", 0, 0, 0], ["Rh", "2b", 0, 0, 0.5]]}}, "run_times": {"relaxation_and_ground_state": ["The learned potential PET-MAD, first guess at the structure, which DFT may not use (8 atoms): 14 s on 4 vCPUs (AMD EPYC).", "r²SCAN single point, 5 runs (8 atoms): from 4 s (288 k-points, light settings) to 52 s (576 k-points, spin-polarised) on 4 vCPUs, summing to 1.8 min.", "r²SCAN single point, 10 runs (spin-polarised): from 10 s (16 atoms, 144 k-points, light settings) to 54 s (32 atoms, 144 k-points) on 16 vCPUs, summing to 5.2 min.", "r²SCAN relaxation, 5 runs (spin-polarised): from 11 s (8 atoms, 243 k-points, 5 steps) to 3.2 min (16 atoms, 128 k-points, 6 steps) on 16 vCPUs, summing to 6.4 min.", "r²SCAN single point (8 atoms, 288 k-points, spin-polarised, light settings): 1.7 min on 4 vCPUs (AMD EPYC).", "r²SCAN single point (16 atoms, 144 k-points, spin-polarised, light settings): 45 s on 16 vCPUs (Intel Xeon).", "r²SCAN single point with band energies (8 atoms, 576 k-points, bands at 128 k-points, spin-polarised): 14 s on 16 vCPUs (AMD EPYC).", "Together these used 3.6 vCPU-hours."]}}